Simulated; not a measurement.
{"formula": "C6H5BrN2O", "space_group": "P2_1/c", "property": "electric field gradients and quadrupole couplings", "method": {"name": "r²SCAN+rVV10", "program": "dft", "known_error": "In our tests on 74 crystals, 83 quadrupole couplings of various elements lay typically 10% from the measured ones, and within 25% four times in five, though small ones can be far off."}, "notes": ["The gradients are for atoms at rest. Vzz is the tensor's principal value of largest size. A coupling is the size of eQVzz/h, for the isotope's tabulated quadrupole moment Q (Stone, IAEA, INDC(NDS)-0833, 2021). A site's number counts its element's sites in the structure's order.", "Our tests had no ²H, and no ¹⁴N in a molecule. Where water or a CH₃, NH₃ or NH₄ group turns, a measured coupling is an average, and can be far smaller.", "The remaining notes are on the crystal's structure and ground state.", "In a crystal of molecules, the gap in r²SCAN+rVV10 was typically 35 to 45% narrower than by G₀W₀ in our tests."], "caution": "Some of these results are doubtful; see the notes after them.", "values": {"sites": {"C1": {"Vzz_1e21_V_per_m2": 3.66, "asymmetry": 0.3}, "C2": {"Vzz_1e21_V_per_m2": 2.15, "asymmetry": 0.96}, "C3": {"Vzz_1e21_V_per_m2": 3.22, "asymmetry": 0.06}, "C4": {"Vzz_1e21_V_per_m2": 3.94, "asymmetry": 0.12}, "C5": {"Vzz_1e21_V_per_m2": -2.78, "asymmetry": 0.49}, "C6": {"Vzz_1e21_V_per_m2": 2.69, "asymmetry": 0.36}, "H1": {"Vzz_1e21_V_per_m2": 3.14, "asymmetry": 0.17, "isotope": "2H", "quadrupole_coupling_size_MHz": 0.217, "highest_NQR_line_MHz": 0.172}, "H2": {"Vzz_1e21_V_per_m2": 3.27, "asymmetry": 0.17, "isotope": "2H", "quadrupole_coupling_size_MHz": 0.226, "highest_NQR_line_MHz": 0.179}, "H3": {"Vzz_1e21_V_per_m2": 2.86, "asymmetry": 0.04, "isotope": "2H", "quadrupole_coupling_size_MHz": 0.198, "highest_NQR_line_MHz": 0.15}, "H4": {"Vzz_1e21_V_per_m2": 2.71, "asymmetry": 0.05, "isotope": "2H", "quadrupole_coupling_size_MHz": 0.187, "highest_NQR_line_MHz": 0.143}, "H5": {"Vzz_1e21_V_per_m2": 2.89, "asymmetry": 0.06, "isotope": "2H", "quadrupole_coupling_size_MHz": 0.2, "highest_NQR_line_MHz": 0.153}, "O": {"Vzz_1e21_V_per_m2": -14.4, "asymmetry": 0.47, "isotope": "17O", "quadrupole_coupling_size_MHz": 8.94, "highest_NQR_line_MHz": 2.58}, "N1": {"Vzz_1e21_V_per_m2": -5.71, "asymmetry": 0.32, "isotope": "14N", "quadrupole_coupling_size_MHz": 2.82, "highest_NQR_line_MHz": 2.34}, "N2": {"Vzz_1e21_V_per_m2": -9.45, "asymmetry": 0.15, "isotope": "14N", "quadrupole_coupling_size_MHz": 4.67, "highest_NQR_line_MHz": 3.68}, "Br": {"Vzz_1e21_V_per_m2": 71.2, "asymmetry": 0.09, "Vzz_axis": "towards a neighbouring C", "isotope": "79Br", "quadrupole_coupling_size_MHz": 531, "highest_NQR_line_MHz": 266}}}, "structure": {"cell": {"a": 12.791, "b": 6.322, "c": 8.341, "beta": 98.14}, "sites": [["C", "4e", 0.1052, 0.098, 0.1435], ["C", "4e", 0.1843, 0.5167, 0.5598], ["C", "4e", 0.1943, 0.7341, 0.5755], ["C", "4e", 0.2704, 0.6641, -0.0001], ["C", "4e", 0.3203, 0.0021, 0.9143], ["C", "4e", 0.3372, 0.7155, 0.4195], ["H", "4e", 0.0184, 0.135, 0.638], ["H", "4e", 0.092, 0.1638, 0.4756], ["H", "4e", 0.1427, 0.6806, 0.1451], ["H", "4e", 0.2782, 0.4933, 0.0042], ["H", "4e", 0.3993, 0.7128, 0.8625], ["O", "4e", 0.0755, 0.019, 0.2657], ["N", "4e", 0.072, 0.216, 0.5824], ["N", "4e", 0.2455, 0.101, 0.9764], ["Br", "4e", 0.4139, 0.1776, 0.8123]], "relaxed_in": "r²SCAN+rVV10", "starting_structure": "a measured one from the Crystallography Open Database"}, "ground_state": {"method": "r²SCAN+rVV10", "program": "dft", "energy_above_hull_meV_per_atom": 263, "magnetic_order": "none"}, "notes_on_the_results": {"notes": ["Among the atoms of Br, Vzz lies along 2 different directions.", "By Löwdin's projections, Br's p orbital along the axis of Vzz holds 1.22 electrons, and the two across it 1.94 each on average. These counts move charge from anions to cations, so they compare only between sites with like neighbours, and to about 0.03 electron. In our tests such counts followed large changes of a gradient, but not always those of about 10%.", "Where the asymmetry is near 1, Vzz's sign and axis say little.", "The remaining notes are on the crystal's structure and ground state.", "Its volume ends 6% smaller than in the measured structure from which it began. The calculation leaves out thermal and zero-point expansion."]}, "run_times": {"this_property": ["r²SCAN+rVV10 single point with electric field gradients (60 atoms, 60 k-points): 45 s on 16 vCPUs (Intel Xeon).", "r²SCAN+rVV10 single point (60 atoms, 60 k-points): 49 s on 16 vCPUs (Intel Xeon).", "Together these used 25 vCPU-minutes."]}}